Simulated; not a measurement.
{"formula": "BaIn2Sn2", "space_group": "I4/mmm", "property": "plasma frequency and Fermi velocity", "method": {"name": "r²SCAN", "program": "The DFT code and BoltzTraP2 26.3.1", "known_error": "In our tests on 28 metals, its plasma frequencies missed the measured ones by 13% in the median and were mostly too high, most of all in the magnets Fe and FeSn, at 1.7 and 2.6 times the measured."}, "notes": ["BoltzTraP2 interpolated the bands from 840 irreducible k-points. The sums over the Fermi surface are at 300 K, without spin–orbit coupling. The plasma frequency is Drude's, unscreened. All electrons are taken to have one mean free path λ, which isn't calculated. Correlations that make electrons heavier are left out.", "The remaining notes are on the crystal's structure and ground state.", "Another structure of this formula, one from OQMD in space group I4/mmm too but with its atoms arranged differently, lies 38 meV per atom below the crystal.", "r²SCAN puts grey tin, the reference for Sn, about 0.1 eV per atom too far below white tin, the metal (against the real difference in Mehl et al., arXiv:2010.07168). So a metal's formation energy can be about 0.1 eV too high for each Sn atom, as our fit to measured intermetallics also finds, with a wide scatter. That changes its energy above the hull only where elemental Sn is a competing phase."], "values": {"plasma_frequency_eV": 4.6, "rms_fermi_velocity_1e5_m_per_s": 8.0, "resistivity_times_mean_free_path_1e-16_ohm_m2": 20.1, "lowest_plasma_frequency_eV": 4.5, "highest_plasma_frequency_eV": 4.78, "resistivity_times_mean_free_path_along_best_axis_1e-16_ohm_m2": 17.2, "resistivity_times_mean_free_path_along_worst_axis_1e-16_ohm_m2": 22.0}, "structure": {"cell": {"a": 4.953, "c": 13.062}, "sites": [["Ba", "2a", 0, 0, 0], ["In", "4d", 0, 0.5, 0.25], ["Sn", "4e", 0, 0, 0.3821]], "relaxed_in": "r²SCAN", "starting_structure": "a calculated one from the Alexandria database"}, "ground_state": {"method": "r²SCAN", "program": "dft", "energy_above_hull_meV_per_atom": 55, "magnetic_order": "none"}, "notes_on_the_results": {"notes": ["The plasma frequency is 4.50 eV in the ab plane and 4.78 along c, with a root mean square of 4.60. On their own k-mesh, these sums have 0.41 states per eV and atom at the Fermi level.", "The resistivity times λ is 22.0 × 10⁻¹⁶ Ω m² in the ab plane and 17.2 along c, with a harmonic mean of 20.1."]}, "run_times": {"this_property": ["r²SCAN single point with band energies, 2 runs (5 atoms, 256 k-points): 14 s (bands at 60 k-points) and 23 s (bands at 153 k-points) on 4 vCPUs (Intel Xeon).", "r²SCAN single point with band energies, 5 runs (5 atoms, 256 k-points): from 7 s (bands at 320 k-points) to 13 s (bands at 840 k-points) on 16 vCPUs, summing to 49 s.", "BoltzTraP2, band interpolation and Boltzmann transport, 4 runs (5 atoms, 4 bands): from 7 s (60 irreducible k-points) to 9 s (840 irreducible k-points) on 4 vCPUs (AMD EPYC), summing to 31 s.", "Together these used 18 vCPU-minutes."]}}